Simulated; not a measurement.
{"formula": "Be2TeS", "space_group": "I-42d", "property": "large polarons", "method": {"name": "r²SCAN, by Fröhlich's model and Feynman's solution of it, from the band masses, the Born charges and the vibrations at Γ", "program": "dft", "known_error": "In our tests on six simple semiconductors and halides, the electrons' coupling lay within 20% of the value that follows from measurements in five (listed by Devreese, arXiv:cond-mat/0004497) and was half of it in CuCl (whose measured phonon we took from memory), and holes, edges of d or f bands and compounds of Pb, Bi or Po weren't tested."}, "notes": ["Spin–orbit coupling is left out. Where an edge is made of the levels of Te, other than s levels, it can change that carrier's mass severalfold, and the other values change with the mass.", "Masses are in electron masses, at the polar phonons' energy from each band edge, and α is the Fröhlich coupling. The model leaves out short-range forces, which can trap a carrier whatever its α.", "Here k is in the reciprocal vectors of the cell that is given.", "The remaining notes are on the crystal's structure and ground state.", "The gap in r²SCAN is typically 20 to 30% too narrow, by our tests.", "With spin–orbit coupling a gap in r²SCAN is usually too narrow, so it needn't be nearer the real one than the gap without."], "values": {"electron_frohlich_coupling": null, "electron_polaron_binding_meV": null, "electron_polaron_mass_m_e": null, "hole_frohlich_coupling": 0.472, "hole_polaron_binding_meV": 34, "hole_polaron_mass_m_e": 0.93, "mean_longitudinal_polar_phonon_meV": 71}, "structure": {"cell": {"a": 5.266, "c": 10.492}, "sites": [["Be", "8d", 0.2965, 0.25, 0.125], ["Te", "4a", 0, 0, 0], ["S", "4b", 0, 0, 0.5]], "relaxed_in": "r²SCAN", "starting_structure": "a calculated one from the Alexandria database"}, "ground_state": {"method": "r²SCAN", "program": "dft", "energy_above_hull_meV_per_atom": 72, "magnetic_order": "none"}, "notes_on_the_results": {"notes": ["ε∞ is 6.17 and ε₀ is 8.05, and 1/ε∞ − 1/ε₀, as a mean over directions, is 0.0378. The longitudinal polar modes that screen most lie at about 71 meV.", "Electrons, at Γ: the conductivity mass is 0.36, and α uses ⟨√m⟩² = 0.38. Summed over the polar modes, α is 0.32, and with a mean phonon of 71 meV the length √(ħ/2mω) is 11.9 Å. The polaron is bound by 23.0 meV, and its mass is 0.38. With the band's anisotropy, the coupling adds to the polaron's mass, to first order, as α = 0.36 would in a round band. By direction and band, the masses run from about 0.26 to 0.97 or more, so one mass stands for them only roughly. None of these numbers for the electrons counts as a value, since in r²SCAN another valley at a point near k = (0, 0, 0.96), or a flat stretch of the band, lies within 0.05 eV of their edge, and the model leaves that out.", "Holes, at Γ: the conductivity mass is 0.85, and α uses ⟨√m⟩² = 0.81. Summed over the polar modes, α is 0.47, and with a mean phonon of 71 meV the length √(ħ/2mω) is 8.1 Å. The polaron is bound by 33.8 meV, and its mass is 0.93. By direction and band, the masses run from about 0.32 to 1.3 or more, so one mass stands for them only roughly.", "Each band within 0.12 eV of an edge is calculated out to 0.4 Å⁻¹ from it, and interpolated smoothly between the calculated directions. The conductivity mass is from the carriers' mean squared speed in those bands, by Boltzmann's weights. Their kT is set to two fifths of the phonons' energy, so that a parabolic band's current would be carried at that energy.", "For the coupling and the range of masses, a band is taken as a parabola in each direction, which understates α and the polaron's mass where it flattens further out. Where it doesn't reach the phonons' energy, the parabola is fitted where it comes nearest to that, and is rough. In the coupling, a split-off band counts by its Boltzmann factor at 300 K, or is left out if it's over 0.04 eV away and flat in some direction. A polaron's mass is the conductivity mass times the factor that Feynman's whole solution gives for the ellipsoid that best fits its band."]}, "run_times": {"this_property": ["r²SCAN DFPT Γ-point phonons, permittivity and Born charges with their ground state (8 atoms, 5×5×5 k-mesh, further k-points of its own for the field's response): 18 s on 16 vCPUs (AMD EPYC).", "r²SCAN single point with band energies, 3 runs (8 atoms, 75 k-points): from 5 s (bands at 3 k-points) to 11 s (bands at 49 k-points) on 4 vCPUs (AMD EPYC), summing to 21 s.", "Together these used 6.2 vCPU-minutes."]}}